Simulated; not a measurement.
{"formula": "RbNaLi6Si2O8", "space_group": "C2/m", "property": "Seebeck coefficient against doping and temperature", "of": {"carriers": "holes"}, "method": {"name": "Boltzmann equation at a constant relaxation time, on HSE06's bands with spin–orbit coupling, as our own script fitted them to its levels and r²SCAN's", "program": "The DFT code and BoltzTraP2 26.3.1", "known_error": "In our only tests with gaps over 1 eV in r²SCAN, on three oxides and TiCoSb, whose gaps reach 2.2 eV, it fell short of all 14 measured coefficients, typically by a third."}, "notes": ["BoltzTraP2 interpolated the bands from 127 k-points that symmetry leaves distinct, and misses further points near the edges by about 2 meV.", "Each mass is that of one parabolic band with as many holes and the same conductivity or Seebeck coefficient.", "The values without an axis are for grains of all orientations side by side. In so low a symmetry the axes are the conductivity's principal ones, which are found anew at each doping and temperature.", "While one sign of carrier conducts, the coefficient depends on how the relaxation time changes with energy, and not on its length. The second set of values has scattering in proportion to the density of states, which in doped crystals missed measurements by more, nearly always falling short, and sometimes had the wrong sign.", "Doping only moves the Fermi level in the static crystal's bands, which is crude at 10²¹ per cm³. Phonon drag and polarons are left out, and whether the crystal can be so doped or so heated isn't calculated.", "The remaining notes are on the crystal's structure and ground state.", "The gap in r²SCAN is typically 20 to 30% too narrow, by our tests."], "caution": "Some of these results are doubtful; see the notes after them.", "structure": {"cell": {"a": 15.65, "b": 6.291, "c": 7.775, "beta": 90.53}, "sites": [["Rb", "4i", 0.2447, 0, 0.4693], ["Na", "4g", 0, 0.252, 0], ["Li", "4i", 0.0671, 0, 0.2839], ["Li", "4i", 0.3587, 0, 0.1345], ["Li", "8j", 0.0715, 0.2534, 0.6276], ["Li", "8j", 0.1866, 0.2574, 0.1385], ["Si", "4i", 0.1461, 0, 0.8599], ["Si", "4i", 0.4293, 0, 0.7081], ["O", "4i", 0.0522, 0, 0.7633], ["O", "4i", 0.1313, 0, 0.0683], ["O", "4i", 0.3839, 0, 0.8979], ["O", "4i", 0.4674, 0, 0.2576], ["O", "8j", 0.1004, 0.281, 0.3902], ["O", "8j", 0.1948, 0.219, 0.8018]], "relaxed_in": "r²SCAN", "starting_structure": "a calculated one from the Materials Project"}, "values": {"net_doping_per_cm3": [1e+18, 1e+19, 1e+20, 1e+21], "seebeck_coefficient_microvolt_per_K": {"300 K": [725, 527, 329, 133], "600 K": [778, 580, 381, 183], "900 K": [814, 616, 417, 220]}, "seebeck_coefficient_with_scattering_by_density_of_states_microvolt_per_K": {"300 K": [693, 495, 299, 115], "600 K": [756, 558, 359, 161], "900 K": [790, 592, 393, 194]}, "seebeck_coefficient_by_axis_microvolt_per_K": {"best conducting": {"300 K": [730, 532, 333, 128], "600 K": [761, 562, 363, 158], "900 K": [789, 591, 392, 192]}, "second": {"300 K": [722, 524, 327, 147], "600 K": [808, 610, 412, 219], "900 K": [842, 644, 446, 248]}, "third": {"300 K": [709, 510, 314, 135], "600 K": [798, 600, 402, 212], "900 K": [846, 648, 450, 255]}}, "conductivity_over_relaxation_time_1e18_per_ohm_m_s": {"300 K": [0.0039, 0.039, 0.38, 3.4], "600 K": [0.0026, 0.026, 0.26, 2.3], "900 K": [0.0019, 0.019, 0.19, 1.7]}, "conductivity_over_relaxation_time_by_axis_1e18_per_ohm_m_s": {"best conducting": {"300 K": [0.0074, 0.074, 0.73, 6.7], "600 K": [0.0048, 0.048, 0.47, 4.1], "900 K": [0.0031, 0.031, 0.31, 2.7]}, "second": {"300 K": [0.0027, 0.027, 0.26, 2.2], "600 K": [0.0021, 0.021, 0.21, 2.0], "900 K": [0.0017, 0.017, 0.17, 1.7]}, "third": {"300 K": [0.0015, 0.015, 0.15, 1.2], "600 K": [0.0011, 0.011, 0.1, 0.96], "900 K": [0.00087, 0.0087, 0.087, 0.83]}}, "fermi_level_below_the_valence_band_top_eV": {"300 K": [-0.16, -0.1, -0.04, 0.03], "600 K": [-0.38, -0.26, -0.14, -0.01], "900 K": [-0.61, -0.44, -0.26, -0.07]}, "conductivity_mass_in_electron_masses": {"300 K": [7.3, 7.3, 7.4, 8.4], "600 K": [11, 11, 11, 12], "900 K": [15, 15, 15, 16]}, "seebeck_mass_in_electron_masses": {"300 K": [6.0, 6.0, 6.0, 5.2], "600 K": [4.5, 4.5, 4.5, 4.1], "900 K": [4.0, 4.0, 4.0, 3.8]}, "highest_power_factor_over_relaxation_time_1e10_W_per_m_K2_s": {"300 K": 6.6, "600 K": 7.9, "900 K": 8.4}, "doping_at_that_power_factor_per_cm3": {"300 K": 6e+20, "600 K": 9e+20, "900 K": 1e+21}, "seebeck_coefficient_at_that_power_factor_microvolt_per_K": {"300 K": 182, "600 K": 192, "900 K": 220}, "gap_of_these_bands_eV": 6.63}, "ground_state": {"method": "r²SCAN", "program": "dft", "energy_above_hull_meV_per_atom": 0, "magnetic_order": "none"}, "notes_on_the_results": {"notes": ["The holes are so heavy that they may hop rather than move in bands, which the calculation assumes.", "The bands are r²SCAN's, corrected by a fit to HSE06's own levels at 36 k-points. Near the edges the fit misses a point that is left out of it by about 2 meV, on average.", "The bands have a gap of 6.63 eV, against a gap of 5.62 eV in r²SCAN with spin–orbit coupling.", "Within 0.3 eV of their top, the valence bands have maxima at a point near k = (0, 0.33, 0) (2 valleys), at the zone-boundary point k = (0.5, 0.5, 0) (one valley, 0.11 eV lower), at Γ (one valley, 0.16 eV lower), at a point near k = (0.02, 0.28, −0.06) (2 valleys, 0.21 eV lower) and further off at other points. Here k is in the reciprocal axes of the conventional cell. Valleys with a barrier of under 15 meV between them count as one.", "The highest power factor is sought among the dopings of 10¹⁷ to 10²¹ per cm³ that give the coefficient the carriers' own sign, and leave the Fermi level within 0.5 eV of the gap. At 900 K it is still rising at one of those limits."]}, "run_times": {"this_property": ["r²SCAN+SOC single point with band energies, 5 runs (36 atoms, 30 k-points): from 13 s (bands at 6 k-points) to 66 s (bands at 32 k-points) on 16 vCPUs, summing to 3.7 min.", "Gaussian-process model of a hybrid's correction to the bands, 3 runs: 1 to 2 s each on 4 vCPUs (AMD EPYC), summing to 5 s.", "HSE06+SOC single point with band energies, 4 runs (36 atoms, 15 k-points, light settings): from 1.9 min (bands at 6 k-points) to 2.9 min (bands at 9 k-points) on 32 vCPUs (Intel Xeon), summing to 8.8 min.", "BoltzTraP2, band interpolation and Boltzmann transport (36 atoms, 18 bands, 127 irreducible k-points): 5 s on 4 vCPUs (AMD EPYC).", "BoltzTraP2, band interpolation and search for valleys (36 atoms, 18 bands, 127 irreducible k-points): 3 s on 4 vCPUs (AMD EPYC).", "Together these used 5.7 vCPU-hours."]}}